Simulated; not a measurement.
{"formula": "C8H12FNO4S", "space_group": "P-1", "property": "band gap under pressure", "method": {"name": "r²SCAN+rVV10, from cells of slightly less and more volume with the shape and atoms relaxed, at 0 K", "program": "dft", "known_error": "In our tests of r²SCAN on nine mostly stiff crystals without moments, the gap's dE/d ln V was on average 1.0 eV from the measured one and its dE/dP 7 meV per GPa, though a soft crystal's error per GPa can be many times that."}, "notes": ["Its molecules, chains or layers are only weakly bound to one another, so the modulus, and any slope per GPa, is rough.", "The remaining notes are on the crystal's structure and ground state.", "In a crystal of molecules, the gap in r²SCAN+rVV10 was typically 35 to 45% narrower than by G₀W₀ in our tests."], "caution": "Some of these results are doubtful; see the notes after them.", "structure": {"cell": {"a": 6.917, "b": 7.479, "c": 9.624, "alpha": 80.61, "beta": 81.14, "gamma": 78.35}, "sites": [["C", "2i", 0.0313, 0.357, 0.3031], ["C", "2i", 0.0505, 0.6147, 0.1129], ["C", "2i", 0.0532, 0.2218, 0.9711], ["C", "2i", 0.2499, 0.167, 0.9543], ["C", "2i", 0.2631, 0.4015, 0.7342], ["C", "2i", 0.3039, 0.2547, 0.6318], ["C", "2i", 0.3803, 0.2631, 0.8424], ["C", "2i", 0.4663, 0.1414, 0.7213], ["H", "2i", 0.0411, 0.8485, 0.9466], ["H", "2i", 0.0541, 0.3871, 0.4061], ["H", "2i", 0.0685, 0.7422, 0.6806], ["H", "2i", 0.1726, 0.2984, 0.2475], ["H", "2i", 0.1814, 0.1797, 0.6432], ["H", "2i", 0.3189, 0.0501, 1.0236], ["H", "2i", 0.3497, 0.2987, 0.5201], ["H", "2i", 0.3394, 0.5164, 0.6922], ["H", "2i", 0.3577, 0.674, 0.9188], ["H", "2i", 0.4736, -0.0077, 0.7484], ["H", "2i", 0.4287, 0.3745, 0.1495], ["H", "2i", 0.4901, 0.3135, 0.8891], ["O", "2i", 0.1485, 0.9208, 0.259], ["O", "2i", 0.2331, 0.5617, 0.0808], ["O", "2i", 0.2883, 0.636, 0.408], ["O", "2i", 0.4501, 0.716, 0.8384], ["N", "2i", 0.058, 0.4767, 0.7817], ["S", "2i", 0.2924, 0.8233, 0.3491], ["F", "2i", 0.2605, 0.9345, 0.481]], "relaxed_in": "r²SCAN+rVV10", "starting_structure": "a measured one from the Crystallography Open Database"}, "values": {"gap_slope_with_pressure_meV_per_GPa": -37.7, "gap_slope_with_log_volume_eV": 0.47, "least_direct_gap_slope_with_log_volume_eV": 0.16, "hydrostatic_bulk_modulus_GPa": 12.5}, "ground_state": {"method": "r²SCAN+rVV10", "program": "dft", "energy_above_hull_meV_per_atom": 254, "band_gap_eV": 3.56, "magnetic_order": "none"}, "notes_on_the_results": {"notes": ["With 2% less and more volume (steps of 0.02 in ln V), and the shape and atoms relaxed, the pressure changes by +0.27 and −0.23 GPa, which is a bulk modulus of 12.5 GPa. Each 1% of volume changes a by 0.12%, b by 0.15% and c by 0.68%, and the angles too.", "The r²SCAN+rVV10 gap changes by −9 meV when squeezed and by +10 meV when stretched, so dE/d ln V is 0.47 eV and dE/dP is −37.7 meV per GPa.", "The least direct gap changes by −3 meV when squeezed and by +4 meV when stretched, so its dE/d ln V is 0.16 eV and its dE/dP is −12.5 meV per GPa.", "A slope of under 1 eV in the volume is within the method's error, so even its sign is unsure.", "The remaining notes are on the crystal's structure and ground state.", "Its volume ends 11% smaller and its cell's c ends 7% shorter than in the measured structure from which it began. The calculation leaves out thermal and zero-point expansion."]}, "run_times": {"this_property": ["r²SCAN+rVV10 relaxation in a fixed cell, 11 runs (54 atoms, 90 k-points): from 13 s (1 step) to 3.8 min (12 steps) on 16 vCPUs, summing to 13 min.", "r²SCAN+rVV10 single point with band energies, 3 runs (54 atoms): from 9 s to 34 s (both of those: 24 k-points, bands at 53 k-points) on 16 vCPUs, summing to 52 s.", "Together these used 3.8 vCPU-hours."]}}